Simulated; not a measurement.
{"formula": "MnAsO4", "space_group": "P2_1/c", "property": "magnetic ordering temperature, exchange couplings and magnons", "method": {"name": "r²SCAN+U (U = 1.7 eV on Mn) fit to collinear orders' energies, with a classical Monte Carlo", "program": "The DFT code and UppASD 6.0.2", "known_error": "On oxides and fluorides with a U it was mostly too low, and came within a quarter of the measured ordering temperature for 7 of 9 in our first test but only 1 of 11 in a second, where it gave 0.1 to 2 times the measured one, and it was far too high for a ferromagnetic iodide."}, "notes": ["The couplings are from the energies of collinear orders, with the relaxed crystal held. 20 runs were made, in cells of up to 48 atoms. The k-meshes have 16 to 36 points.", "The Curie–Weiss temperature is much rougher than an ordering temperature, and can have the wrong sign where couplings compete.", "A coupling's neighbours are the number of such pairs that an atom of its first site has, on average.", "With the same couplings, quantum spins S would have mean-field and Curie–Weiss temperatures (S + 1)/S times as large as these classical ones.", "With a U the couplings and magnons may still be too strong. Classical spins order too low, which can hide that in the temperature.", "An element's sites are numbered as they come in the structure.", "The remaining notes are on the crystal's structure and ground state.", "In our tests on oxides, the gap in r²SCAN with a U missed measured ones by 0.5 eV on average, and was about as often too wide as too narrow.", "r²SCAN+U can choose the wrong magnetic order, or give one to a crystal that really has none."], "values": {"curie_temperature_K": 21, "mean_field_temperature_K": 30, "curie_weiss_temperature_K": 30, "model_keeps_the_order": true, "magnon_bandwidth_meV": 8.3, "spin_wave_stiffness_meV_Å2": 13, "exchange_stiffness_pJ_per_m": 0.29, "mean_spins_with_what_they_induce_μB": {"Mn1": 4.0, "Mn2": 4.0}, "chief_couplings": [{"pair": "Mn1–Mn2", "distance_Å": 3.36, "neighbours": 2, "J_meV": 1.87}, {"pair": "Mn1–Mn2", "distance_Å": 5.09, "neighbours": 2, "J_meV": -0.23}, {"pair": "Mn1–Mn2", "distance_Å": 5.09, "neighbours": 2, "J_meV": 0.01}, {"pair": "Mn1–Mn2", "distance_Å": 5.67, "neighbours": 2, "J_meV": 0.8}, {"pair": "Mn1–Mn1", "distance_Å": 4.81, "neighbours": 2, "J_meV": -0.17}, {"pair": "Mn1–Mn1", "distance_Å": 6.0, "neighbours": 4, "J_meV": 1.07}, {"pair": "Mn1–Mn1", "distance_Å": 6.18, "neighbours": 4, "J_meV": -0.42}, {"pair": "Mn1–Mn1", "distance_Å": 6.72, "neighbours": 2, "J_meV": 0.05}, {"pair": "Mn2–Mn2", "distance_Å": 6.0, "neighbours": 4, "J_meV": 0.05}, {"pair": "Mn2–Mn2", "distance_Å": 6.18, "neighbours": 4, "J_meV": 0.76}, {"pair": "Mn2–Mn2", "distance_Å": 6.72, "neighbours": 2, "J_meV": -0.09}]}, "structure": {"cell": {"a": 4.806, "b": 8.964, "c": 7.993, "beta": 122.96}, "sites": [["Mn", "2a", 0, 0, 0], ["Mn", "2d", 0.5, 0, 0.5], ["As", "4e", 0.1825, 0.18, 0.7186], ["O", "4e", 0.1438, 0.1303, 0.2273], ["O", "4e", 0.1734, 0.6238, 0.9871], ["O", "4e", 0.2458, 0.1225, 0.9367], ["O", "4e", 0.4871, 0.6209, 0.7858]], "relaxed_in": "r²SCAN+U (U = 1.7 eV on Mn)", "starting_structure": "a measured one from the Crystallography Open Database"}, "ground_state": {"method": "r²SCAN+U", "program": "dft", "energy_above_hull_meV_per_atom": 0, "magnetic_order": "ferromagnetic"}, "notes_on_the_results": {"notes": ["They are fitted to E = −Σ J e·e over pairs of unit vectors, so a positive J favours parallel spins. There are 12 couplings, out to 6.7 Å, which take in those of longer bonds. Of the couplings, 1 is too small to tell from none, and taken as none. The fit has no separate term for one bond within that reach. The fit misses the energies by 0.01 meV per spin, where those energies span 8.3 meV per spin.", "All of one atom's couplings add up to: Mn1 +7.30, Mn2 +7.95 meV.", "In the model this order is stable against every small turn, so no spiral, canting or other order lies lower.", "The magnons are from linear spin-wave theory without anisotropy. Their stiffness is the geometric mean of three principal values that run from 6.7 to 27 meV Å²."]}, "run_times": {"this_property": ["r²SCAN+U single point, 2 runs (24 atoms, 36 k-points, spin-polarised): 18 to 19 s each on 4 vCPUs (AMD EPYC).", "r²SCAN+U single point, 18 runs (spin-polarised): from 10 s (24 atoms, 36 k-points) to 31 s (48 atoms, 16 k-points) on 16 vCPUs (AMD EPYC), summing to 5.8 min.", "UppASD, classical Heisenberg Monte Carlo temperature scan with the model's ground state and spin waves (4 spins and 38 couplings per cell, supercells of some thousands of spins): 16 s on 16 vCPUs (AMD EPYC).", "Together these used 99 vCPU-minutes."]}}